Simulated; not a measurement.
{"formula": "AlVO4", "space_group": "Cmcm", "property": "refractive index and optical absorption", "method": {"name": "r²SCAN by independent particles, moved to HSE06's gap, without excitons, local fields, phonons or spin–orbit coupling", "program": "dft", "known_error": "In our tests on 54 crystals with direct gaps over 1.2 eV, it missed the refractive index measured below the gap by 3% on average, while Abbe numbers were about a quarter too high, and absorption near the edge was often only half the measured."}, "notes": ["The onsets share the error of HSE06's gap. In our tests on 35 oxides of early transition metals to which it gave over 4 eV, HSE06's gap was always wider than the measured one, mostly an edge of absorption, by 1.0 eV on average.", "The remaining notes are on the crystal's structure and ground state.", "In our tests on thirteen oxides of pentavalent V, the gap in r²SCAN was from 13% narrower than the measured one to 30% wider, and more often wider."], "caution": "The crystal's structure or ground state is in some doubt; see the notes after the results.", "values": {"refractive_index_at_long_wavelengths": 2.05, "electronic_permittivity": 4.18, "refractive_index_at_589_nm": 2.1, "refractive_index_at_589_nm_by_polarisation": {"along a": 2.04, "along b": 2.13, "along c": 2.13}, "birefringence_at_long_wavelengths": 0.085, "birefringence_at_589_nm": 0.086, "abbe_number": 26, "onset_of_direct_absorption_at_1_per_μm_eV": 4.77, "onset_above_band_gap_eV": 0.02, "onset_of_direct_absorption_at_10_per_μm_eV": 5.1, "direct_absorption_at_589_nm_per_μm": 0, "efficiency_of_an_ideal_solar_cell_0.5_μm_thick_by_direct_absorption_percent": 0.0}, "structure": {"cell": {"a": 5.497, "b": 8.067, "c": 5.822}, "sites": [["Al", "4a", 0, 0, 0], ["V", "4c", 0, 0.3578, 0.25], ["O", "8f", 0, 0.2334, 0.0257], ["O", "8g", 0.2286, 0.9807, 0.25]], "relaxed_in": "r²SCAN", "starting_structure": "a calculated one from the Alexandria database"}, "ground_state": {"method": "r²SCAN", "program": "dft", "energy_above_hull_meV_per_atom": 21, "magnetic_order": "none"}, "notes_on_the_results": {"notes": ["Every transition is moved up by 1.21 eV, which makes the least direct gap 4.75 eV, as in HSE06. That is also its band gap.", "The transition across r²SCAN's least direct gap, at Γ, is weak: its Kane energy 2|p|²/m is 0.59 eV, as a mean over polarisations (1.8 along a, 0.00 along b and 0.00 along c). That is summed over the 2 transitions within about 0.03 eV of the lowest. The first transition at that point whose mean Kane energy is 1 eV or more lies 1.57 eV higher.", "Some polarisation reaches 1 per μm at 4.75 eV, and at 5.08 eV all of them do, a spread of 0.33 eV. By axis, it is first reached at 4.75 eV along a, 5.08 eV along b and 4.91 eV along c.", "Up to 12 eV, the mean ε₂, smoothed, has peaks of 5.7 at 6.0 eV, 6.3 at 7.9 eV and 5.7 at 9.1 eV.", "The remaining notes are on the crystal's structure and ground state.", "The crystal lies 21 meV per atom above another structure of this formula, one from the Materials Project in space group P-1."]}, "run_times": {"this_property": ["HSE06 single point with band energies (12 atoms, 48 k-points, bands at 3 k-points): 12 s on 16 vCPUs (AMD EPYC).", "r²SCAN single point with independent-particle optics, 2 runs (12 atoms, 128 k-points): 12 s (1 k-point for the optics, 30 empty bands) and 2.8 min (42 empty bands) on 4 vCPUs (AMD EPYC).", "Together these used 15 vCPU-minutes."]}}